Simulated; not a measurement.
{"step": "Si• + H₂ → Si–H + H", "site": "a dangling bond on Si, backed by two Si and one Ge (a model of the Pb1 centre)", "place": "1.0 Å into the Si₀.₇₅Ge₀.₂₅ from interface 1, strained Si₀.₇₅Ge₀.₂₅(001) under SiO₂", "stack": "SiO₂ on strained Si₀.₇₅Ge₀.₂₅(001)", "series": ["a molecule that passivates one dangling bond and frees an H atom (at H109, a dangling bond on Si, backed by two Si and one Ge (a model of the Pb1 centre)) in a stack of SiO₂ on strained Si₀.₇₅Ge₀.₂₅(001), by the molecule", "the step X• + H₂ → X–H + H (X is the site's own atom), at the dangling bonds in a stack of SiO₂ on strained Si₀.₇₅Ge₀.₂₅(001)", "X• + H₂ → X–H + H (X is the site's own atom), at the dangling bond that H109 leaves in a stack of SiO₂ on Si(001) (model 3), and in stacks of the same bonding, by the channel's share of Ge"], "model": "The clean cell has 208 atoms and is 10.9 × 10.9 Å in the plane. It repeats 18 Å of Si₀.₇₅Ge₀.₂₅ and 12 Å of amorphous SiO₂, with no vacuum. In the plane the Si₀.₇₅Ge₀.₂₅ has r²SCAN's lattice constant of Si (a = 5.444 Å). The alloy is ordered, but its atoms that bond to the film's anions are all Si, and so are those that bear H. Its band edges are those of a 16-atom cell of another order, which in r²SCAN lay within 0.06 eV (about 10% of the gap) of the mean of six random 64-atom ones. The film is one small, fully bonded network of about 2.2 g/cm³, which stands in for the glass. The channel's atoms with one, two and three bonds to O number 2, 5 and 2 at interface 1, and 2, 5 and 0 at interface 2. The cell has the bonds of a model of SiO₂ on Si(001). That is one of 48 networks that were annealed by switching bonds under a model of springs, with six H atoms on chosen sorts of site. The learned potential PET-MAD relaxed the lowest, and r²SCAN chose among eight for a low energy, a clean gap, a small field in the channel and a usual density. The cell was aged until 47 anneals and pushes with PET-MAD proposed nothing that r²SCAN put 0.01 eV lower. r²SCAN then relaxed its atoms and its period. A real interface has many local structures, and this is only one. The disorder of so small a cell leaves a built-in field of about 0.5 V/nm in the film, in HSE06, which shifts its levels with depth. The alloy's order has two planes of pure Si and two of half Ge in turn, which a trend with depth will follow. The three planes beside interface 2 have no Ge.", "method": "Plane-wave PAW DFT in our DFT code, with waves that fade out about a cutoff of 510 eV and end at 561, the one k-point (¼, ¼, ¼) and 0.01 eV of Gaussian smearing. A model of springs sketched routes for this step, with its possible partners and the sides from which they meet. A learned potential followed those, and proposed 3 routes. The meta-GGA r²SCAN took a single point at each one's top, and relaxed the ends of each, with all atoms free in a fixed lattice. It ran a climbing-image nudged elastic band of five inner images on 1 of them. The screened hybrid HSE06 then relaxed that route's ends and band again. The values in the double range-separated hybrid HISS and the long-range corrected hybrid LC-ωPBE are single points on HSE06's structures. The values in r²SCAN+rVV10 and the GGA RPBE are single points on r²SCAN's structures. The periodic images of each stage's fitted dipole are removed by this study's own model of layered dielectrics. Every functional's start, top and end were solved with a search for lower electronic states. This is one step at one site of one model, and another mechanism can be lower. The energies have no vibrations, tunnelling or temperature.", "known_errors": "Against 10 measured activation energies of H₂'s reaction with dangling bonds and of the H's loss, with zero-point terms, HSE06 was 0.35 eV off on average (16% of their size). That missed our marks, but beat predicting no change between like cases. The others' mean misses were: HISS 0.36 eV (17%), r²SCAN 0.39 eV (18%). At the Si and Ge of a channel, its barriers counted from H₂ in the gas were on average 0.33 eV too low (21%), and its energies to free an H atom 0.48 eV too high (18%). Some of the measured barriers count from H₂ dissolved in the oxide, which could move that first error by 0.1 eV (6%) either way. Those are all in Si, SiGe, SiC or SiO₂, and no other material's, passivant's or step's energy was checked. In 162 cases drawn at random, a wider search from another seed found a top over 0.1 eV lower in r²SCAN for 11, by up to 1.05 eV (65% of its barrier). In 124 cases, VASP's r²SCAN barrier on the same structures differed by 0.01 eV on average (0.9%). A site alone was relaxed once from the clean stack's structure, with no search for lower forms. ", "conventions": "The reaction energy is the end's less the start's. Each is this route's own local minimum, with the reactants or the products side by side, and their lowest form can lie well under it. Atoms keep their numbers in the clean stack, but for added ones and the site's own H, which follow those, and z runs across the layers. Each near atom is given in one periodic image, so a bond may cross the cell's edge. An IAO charge is an atom's charge in our DFT code's intrinsic atomic orbitals.", "bonds_in_HSE06": {"broken": ["H209–H210"], "formed": ["Si102–H209"]}, "barrier_eV": {"HSE06": 1.22, "HISS": 1.2, "LC-ωPBE": 1.19, "r²SCAN": 1.22, "r²SCAN+rVV10": 1.22, "RPBE": 1.32}, "reverse_barrier_eV": {"HSE06": 0.16, "HISS": 0.17, "LC-ωPBE": 0.2, "r²SCAN": 0.08, "r²SCAN+rVV10": 0.09, "RPBE": 0.19}, "reaction_energy_eV": {"HSE06": 1.06, "HISS": 1.03, "LC-ωPBE": 0.99, "r²SCAN": 1.14, "r²SCAN+rVV10": 1.13, "RPBE": 1.13}, "eV over the neutral dangling bond alone and H₂ in the gas": {"start": {"HSE06": 0.17, "HISS": 0.12, "LC-ωPBE": 0.13, "r²SCAN": 0.11, "r²SCAN+rVV10": 0.02, "RPBE": 0.43}, "top": {"HSE06": 1.39, "HISS": 1.32, "LC-ωPBE": 1.32, "r²SCAN": 1.34, "r²SCAN+rVV10": 1.24, "RPBE": 1.75}, "end": {"HSE06": 1.23, "HISS": 1.15, "LC-ωPBE": 1.12, "r²SCAN": 1.25, "r²SCAN+rVV10": 1.16, "RPBE": 1.56}}, "eV over the neutral passivated site alone and a free H atom": {"start": {"HSE06": -1.04, "HISS": -1.01, "LC-ωPBE": -0.96, "r²SCAN": -1.22, "r²SCAN+rVV10": -1.29, "RPBE": -1.03}, "top": {"HSE06": 0.18, "HISS": 0.18, "LC-ωPBE": 0.23, "r²SCAN": 0.0, "r²SCAN+rVV10": -0.07, "RPBE": 0.29}, "end": {"HSE06": 0.02, "HISS": 0.02, "LC-ωPBE": 0.03, "r²SCAN": -0.08, "r²SCAN+rVV10": -0.16, "RPBE": 0.1}}, "reaction_energy_between_the_separated_parts_eV": {"HSE06": 1.21, "HISS": 1.13, "LC-ωPBE": 1.09, "r²SCAN": 1.34, "r²SCAN+rVV10": 1.31, "RPBE": 1.46}, "agreement_of_the_functionals": {"spread_of_the_barrier": "0.13 eV, or 11% of HSE06's barrier", "all_give_the_reaction_energy_one_sign": true}, "paths": {"HSE06": {"distance_along_it_angstrom": [0.0, 1.45, 2.94, 3.59, 4.73, 6.39, 8.23], "uncorrected_energy_eV": [0.0, 0.1, 0.12, 0.13, 1.22, 1.1, 1.06], "lengths_angstrom": {"Si102–H209": [2.95, 2.57, 2.87, 2.54, 1.5, 1.47, 1.47], "H209–H210": [0.74, 0.75, 0.74, 0.74, 1.56, 3.24, 5.06]}}, "r²SCAN": {"distance_along_it_angstrom": [0.0, 1.1, 2.78, 3.76, 4.74, 7.09, 8.3], "uncorrected_energy_eV": [0.0, 0.08, 0.14, 0.18, 1.22, 1.16, 1.14], "lengths_angstrom": {"Si102–H209": [2.95, 2.58, 2.74, 2.39, 1.49, 1.47, 1.47], "H209–H210": [0.74, 0.74, 0.74, 0.75, 1.77, 4.15, 5.36]}}}, "hydrogen's_vibrations_in_r²SCAN": {"moving_atoms_with_all_others_held": ["H209", "H210"], "harmonic_modes_per_cm": {"start": [243, 327, 363, 386, 454, 4402], "top": ["331i", 250, 516, 624, 663, 2038], "end": [79, 124, 226, 601, 661, 2255], "H₂ in the gas": [4437]}, "zero_point_energy_to_add_eV": {"barrier": {"H": -0.129, "D": -0.091}, "top_over_H₂_in_the_gas": {"H": -0.02, "D": -0.02}, "reverse_barrier": {"H": 0.009, "D": 0.006}, "reaction_energy": {"H": -0.138, "D": -0.098}}}, "rates": {"about": "Estimates as (kT/h) exp(−barrier/kT), with any zero-point term above, and with no entropy or tunnelling. They are for atoms that already lie as at that end, so the supply of a reactant isn't in them. A barrier under 0.15 eV has none, nor has a path with no top between its ends, or an end that is held or that lies over a dip. The isotope ratio is from the harmonic partition functions of the modes above. An error of 0.1 eV is a factor of 18 at 125 °C, and of 6 at 400 °C.", "forward at 125 °C": {"log10_per_second": {"HSE06": -0.9, "HISS": -0.6, "LC-ωPBE": -0.5, "r²SCAN": -0.9, "r²SCAN+rVV10": -0.9, "RPBE": -2.2}, "spread_in_decades": 1.7, "rate_over_that_with_D_for_every_moving_H": 4.3}, "forward at 400 °C": {"log10_per_second": {"HSE06": 5.0, "HISS": 5.1, "LC-ωPBE": 5.2, "r²SCAN": 5.0, "r²SCAN+rVV10": 5.0, "RPBE": 4.2}, "spread_in_decades": 1.0, "rate_over_that_with_D_for_every_moving_H": 2.7}, "reverse at 125 °C": {"log10_per_second": {"HSE06": 10.8, "HISS": 10.7, "LC-ωPBE": 10.3, "RPBE": 10.4}, "spread_in_decades": 0.5, "rate_over_that_with_D_for_every_moving_H": 1.5}, "reverse at 400 °C": {"log10_per_second": {"HSE06": 11.9, "HISS": 11.8, "LC-ωPBE": 11.6, "RPBE": 11.7}, "spread_in_decades": 0.3, "rate_over_that_with_D_for_every_moving_H": 1.5}}, "electrons_in_HSE06": {"gap of Si₀.₇₅Ge₀.₂₅, eV": 0.91, "start": {"iao_charges": {"H209": 0.0, "H210": 0.01, "Si102": -0.09}, "hirshfeld_spins": {"Si102": 0.56}, "localised orbitals over the valence edge of Si₀.₇₅Ge₀.₂₅": [{"eV": 1.23, "spin": "down", "filling": 0.0, "largest_shares": {"Si102": 0.19, "Si94": 0.03}}]}, "top": {"iao_charges": {"H209": -0.07, "H210": 0.0, "Si102": 0.02}, "hirshfeld_spins": {"H210": 0.67}}, "end": {"iao_charges": {"H209": -0.06, "H210": 0.01, "Si102": 0.02}, "hirshfeld_spins": {"H210": 0.86}}}, "ends_in_HSE06": {"start": [{"atom": "H209", "bonds_angstrom": {"H210": 0.744}}, {"atom": "H210", "bonds_angstrom": {"H209": 0.744}}, {"atom": "Si102", "bonds_angstrom": {"Si94": 2.312, "Si97": 2.337, "Ge91": 2.356}, "bond_angles_degrees": [108.2, 109.7, 113.5]}], "end": [{"atom": "H209", "bonds_angstrom": {"Si102": 1.473}}, {"atom": "H210", "bonds_angstrom": {}}, {"atom": "Si102", "bonds_angstrom": {"H209": 1.473, "Si97": 2.332, "Si94": 2.335, "Ge91": 2.365}, "bond_angles_degrees": [101.3, 109.0, 109.4, 111.2, 112.5, 113.0]}]}, "near_atoms_in_HSE06_angstrom": {"start": {"H210": [2.38, 0.49, -0.87], "H209": [1.67, 0.54, -0.67], "O177": [1.67, -1.45, 1.16], "O152": [-2.26, 0.43, -0.84], "O191": [-0.25, 2.39, -0.8], "Si125": [-1.82, 1.99, -0.59], "Si102": [0.15, -0.34, -3.04], "O197": [1.32, -2.64, -1.09], "O166": [2.61, 0.92, 1.85], "Si124": [2.84, -0.7, 1.97], "Si97": [1.77, -1.92, -2.46], "Si131": [0.76, 3.67, -0.82], "O171": [-3.09, -2.0, -1.52], "O193": [-2.87, 0.57, 2.93], "O190": [2.13, 3.27, -1.56], "O108": [3.28, -1.31, -2.52], "O114": [2.71, -1.26, 3.48], "Ge91": [1.22, 1.44, -4.15], "O157": [4.28, -1.03, 1.31], "Si94": [-1.52, -1.34, -4.28], "Si99": [2.85, 2.6, -2.86], "O208": [4.07, 1.64, -2.33], "O107": [2.03, -3.1, -3.54], "H115": [3.13, -0.8, 4.2], "O147": [2.43, 2.73, 3.79], "Si98": [5.23, 0.62, -2.89], "Si81": [2.57, 0.07, -5.55], "O194": [-1.12, 1.84, 5.82]}, "top, those over 0.1 Å from the start": {"H210": [0.0, 0.0, 0.0], "H209": [-0.17, -0.03, -1.55], "O177": [1.75, -1.43, 1.05], "O152": [-2.35, 0.51, -0.84], "Si102": [0.21, -0.38, -2.96], "O197": [1.35, -2.72, -1.14], "O166": [2.63, 0.96, 1.76], "O114": [2.62, -1.19, 3.42], "H115": [3.05, -0.75, 4.16]}, "end, those over 0.1 Å from the start": {"H210": [0.04, 0.27, 3.41], "H209": [-0.23, 0.01, -1.64], "O177": [1.7, -1.37, 0.98], "O197": [1.33, -2.74, -1.16], "O166": [2.63, 0.98, 1.72], "Si124": [2.83, -0.63, 1.87], "O114": [2.6, -1.18, 3.36], "H115": [3.03, -0.75, 4.11]}}, "run_times": ["r²SCAN relaxation in our DFT code (208 atoms): 37 s on 16 vCPUs (AMD EPYC).", "r²SCAN single point with a search for lower states in our DFT code, 5 runs (207 to 209 atoms): 97 to 338 s each on 16 vCPUs (AMD EPYC, Intel Xeon).", "sketches of the reaction's routes from a model of springs: 3 s on 2 vCPUs (Intel Xeon).", "searches for saddles and their ends with a learned potential, and not DFT (209 atoms): 66 s on one shared H100.", "r²SCAN single point in our DFT code, 3 runs (209 atoms): 50 to 70 s each on 16 vCPUs (AMD EPYC).", "r²SCAN relaxation of a reaction's end in our DFT code, 7 runs (207 to 209 atoms): 159 to 410 s each on 16 vCPUs (AMD EPYC, Intel Xeon).", "r²SCAN elastic band in our DFT code (209 atoms): 1,805 s on 16 vCPUs (AMD EPYC).", "HSE06 relaxation in our DFT code (208 atoms): 221 s on 16 vCPUs (AMD EPYC).", "HSE06 single point with a search for lower states in our DFT code, 2 runs (207 to 208 atoms): 30 to 34 s each on one H100.", "HSE06 relaxation of a reaction's end in our DFT code, 3 runs (207 to 209 atoms): 16 to 23 s each on one H200.", "HSE06 elastic band in our DFT code (209 atoms): 178 s on one H200.", "HSE06 single point with a search for lower states in our DFT code, 3 runs (209 atoms): 29 to 38 s each on one H200.", "HISS single point with a search for lower states in our DFT code, 5 runs (207 to 209 atoms): 42 to 58 s each on one H200.", "RPBE single point with a search for lower states in our DFT code, 5 runs (207 to 209 atoms): 51 to 197 s each on 16 vCPUs (AMD EPYC, Intel Xeon).", "r²SCAN+rVV10 single point with a search for lower states in our DFT code, 5 runs (207 to 209 atoms): 75 to 253 s each on 16 vCPUs (AMD EPYC, Intel Xeon).", "LC-ωPBE single point with a search for lower states in our DFT code, 5 runs (207 to 209 atoms): 55 to 69 s each on one H200.", "r²SCAN displacements of hydrogen in our DFT code, 3 runs (209 atoms): 468 to 766 s each on 16 vCPUs (AMD EPYC, Intel Xeon)."]}